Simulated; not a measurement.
{"formula": "HfHTeCl", "space_group": "R3m", "property": "relaxed structure and formation energy", "method": {"name": "r²SCAN+rVV10", "program": "dft", "known_error": "On layered crystals in our tests, it missed measured formation enthalpies by 0.08 eV per atom and volumes by 1.9% on average. Its competing phases and elements may have used any of our builds. Put on one zero, their energies agreed within 0.13 meV per atom in nine of ten, but about one magnetic run in fifty ended in another state."}, "notes": ["A learned potential took the relaxation's first steps, and DFT finished it. No distortion of lower symmetry was looked for, except any that an order of spins or orbitals brings, so the crystal may be unstable against one.", "The values with spin–orbit coupling rest on a further run, with no atom moved. All the others leave it out.", "The hull is built from a list of measured and predicted phases of these elements, in the same method. Most of those were relaxed by a learned potential and then loosely by DFT, which in a few left the potential's cell as it was.", "In our tests the cohesive energies of 22 transition metals missed by 0.4 eV per atom on average, and a compound carries its elements' errors in proportion.", "The formation energy leaves out zero-point energy, which matters with so much hydrogen.", "The formation energy is relative to hcp Hf, H₂ molecules, trigonal Te and Cl₂ molecules.", "Our list of phases has no other structure of this formula, so none was compared.", "The gap in r²SCAN+rVV10 is typically 20 to 30% too narrow, by our tests.", "With spin–orbit coupling a gap in r²SCAN+rVV10 is usually too narrow, so it needn't be nearer the real one than the gap without."], "structure": {"cell": {"a": 3.601, "c": 21.013}, "sites": [["Hf", "3a", 0, 0, 0], ["H", "3a", 0, 0, 0.3337], ["Te", "3a", 0, 0, 0.5732], ["Cl", "3a", 0, 0, 0.7481]], "relaxed_in": "r²SCAN+rVV10", "before_relaxation": {"source": "a calculated one from the Alexandria database", "space_group": "R3m", "cell": {"a": 3.616, "c": 22.847}, "sites": [["Hf", "3a", 0, 0, 0], ["H", "3a", 0, 0, 0.3329], ["Te", "3a", 0, 0, 0.58], ["Cl", "3a", 0, 0, 0.7418]]}}, "values": {"formation_energy_eV_per_atom": -1.21, "energy_above_hull_meV_per_atom": 0, "cohesive_energy_eV_per_atom": 4.42, "band_gap_eV": 1.91, "gap_is_direct": false, "least_direct_gap_eV": 2.14, "density_g_per_cm3": 7.23, "volume_Å3_per_atom": 19.66, "magnetic_order": "none", "formation_energy_with_spin_orbit_eV_per_atom": -1.204, "band_gap_with_spin_orbit_eV": 1.67, "least_direct_gap_with_spin_orbit_eV": 2.0, "dimensions_of_bonding": 2, "is_polar": true, "nearest_neighbours_Å": {"Hf–H": 2.08, "H–Cl": 2.69, "Hf–Te": 2.86}, "neighbours": {"Hf": "3 H at 2.08 Å, 3 Cl at 2.69 Å and 3 Te at 2.86 Å", "H": "3 Hf at 2.08 Å", "Te": "3 Hf at 2.86 Å", "Cl": "3 H at 2.69 Å and 3 Hf at 2.69 Å"}, "shortest_distances_of_other_pairs_Å": {"Hf–Hf": 3.6}, "lowest_mixture_of_other_formulas": [{"formula": "HfH2Te", "space_group": "R3m", "share_of_atoms": 0.5, "formation_energy_eV_per_atom": -0.621, "structure_is_from": "Alexandria"}, {"formula": "HfCl4", "space_group": "P2/c", "share_of_atoms": 0.312, "formation_energy_eV_per_atom": -2.168, "structure_is_from": "the Materials Project"}, {"formula": "HfTe2", "space_group": "P-3m1", "share_of_atoms": 0.188, "formation_energy_eV_per_atom": -0.981, "structure_is_from": "the Materials Project"}], "energy_above_that_mixture_meV_per_atom": -38}, "notes_on_the_results": {"notes": ["Through its 3 H, 3 Te and 3 Cl, Hf shares faces with 6 Hf.", "The strongest bonds, judged by their lengths, form layers, and the shortest contact between those is Te–Cl at 3.93 Å.", "No moments survive from a start with parallel spins.", "The band gap is indirect, from a point near k = (0.07, 0.02, 1.5) to a point near k = (0.22, 0, 0.03). The least direct gap lies at a point near k = (0.2, 0, 0.1). Here k is in the reciprocal axes of the conventional cell."]}, "run_times": {"relaxation_and_ground_state": ["The learned potential PET-MAD, first guess at the structure, which DFT may not use (4 atoms): 17 s on 4 vCPUs (AMD EPYC).", "r²SCAN+rVV10 single point, 2 runs (4 atoms): 7 s (100 k-points) and 11 s (128 k-points, spin-polarised) on 4 vCPUs (Intel Xeon).", "r²SCAN+rVV10 relaxation, 2 runs (4 atoms): 12 s (500 k-points, 2 steps) and 14 s (128 k-points, 7 steps) on 4 vCPUs (Intel Xeon).", "r²SCAN+rVV10 single point with band energies, 3 runs (4 atoms, 196 k-points): from 8 s (bands at 12 k-points) to 13 s (bands at 96 k-points) on 4 vCPUs (Intel Xeon), summing to 32 s.", "r²SCAN+rVV10+SOC single point with band energies (4 atoms, 100 k-points, bands at 11 k-points): 13 s on 4 vCPUs (Intel Xeon).", "r²SCAN+rVV10+SOC single point with band energies (4 atoms, 100 k-points, with a search for the band edges over many further k-points): 11 s on 16 vCPUs (Intel Xeon).", "Together these used 10 vCPU-minutes."]}}